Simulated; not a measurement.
{"formula": "MgAl2SiN4", "space_group": "I-42m", "property": "point defect", "of": {"defect": "Ni on Mg's site"}, "method": {"name": "r²SCAN supercell at one k-point, searched from several starting structures in PBEsol, corrected for its size, and set against HSE06's band edges", "program": "VASP 6.6.1, with our DFT code for the band edges and the permittivity, and pydefect 0.10.1 for the correction", "known_error": "Twenty-nine levels of Ti to Cu, nearly all in tetrahedral semiconductors, were 0.2 eV from measured ones on average, but both in gaps of over 3.5 eV were 0.8 too high; formation energies were 0.5 eV off for Schottky and Frenkel pairs, nearly all in halides, and a like calculation of neutral oxygen vacancies was 0.8 eV off."}, "notes": ["Charges from +2 to −2 were calculated, in a supercell of 80 atoms whose images lie 9.5 Å apart. There, at one mean-value k-point, away from Γ, VASP relaxed 22 defect structures with PBEsol, and then, with r²SCAN, the best at each charge that the defect held. A relaxation stops, often at its first step in the second functional, once it is predicted to gain under 4 meV more in the first or 8 meV in the second, and that gain is counted. One that runs out of steps may have up to 50 meV left. The size correction (after Kumagai and Oba) uses a static permittivity of 7.8 to 8.6 by axis.", "Aligned by the mean electrostatic potential, HSE06's valence-band top lies 0.69 eV below r²SCAN's, and its conduction-band bottom 0.01 eV below r²SCAN's, whose gap is 3.80 eV with the supercell's settings. Unless it is said below, a deep level stays put while those edges move, so its depth changes by that edge's shift.", "The remaining notes are on the crystal's structure and ground state.", "The gap in r²SCAN is typically 20 to 30% too narrow, by our tests."], "caution": "Some of these results are doubtful; see the notes after them.", "structure": {"cell": {"a": 4.466, "c": 8.417}, "sites": [["Mg", "2a", 0, 0, 0], ["Al", "4d", 0, 0.5, 0.25], ["Si", "2b", 0, 0, 0.5], ["N", "8i", 0.2211, 0.2211, 0.3737]], "relaxed_in": "r²SCAN", "starting_structure": "a calculated one from the Alexandria database"}, "values": {"host_band_gap_eV": 4.48, "stable_charges": [2, 1, 0, -1], "transition_levels": [{"charges": "+2/+1", "above_valence_band_eV": 0.09, "below_conduction_band_eV": 4.39}, {"charges": "+1/0", "above_valence_band_eV": 1.54, "below_conduction_band_eV": 2.95}, {"charges": "0/-1", "above_valence_band_eV": 3.6, "below_conduction_band_eV": 0.88}], "formation_energy_with_fermi_level_at_valence_band_top_eV": {"+2": -0.43, "+1": -0.34, "0": 1.2, "-1": 4.8, "-2": 9.84}, "formation_energy_with_fermi_level_in_mid_gap_eV": 1.2, "growth_for_these_energies": {"favours_the_defect": "most", "chemical_potentials_from_elements_at_0_K_eV": {"Ni": -0.04, "Mg": -1.8}, "in_equilibrium_with": ["the phases into which the crystal would decompose, in its place", "N₂ gas at 1000 K and 1 bar", "solid MgSiN₂ from the Materials Project", "solid Si₃N₄ from the Materials Project", "solid Ni₃Si from the Materials Project"]}, "unpaired_electrons": {"+2": 2, "+1": 3, "0": 2, "-1": 1}, "capture_of_a_carrier": {"charge_before": 1, "captures": "electron", "zero_phonon_line_eV": 2.95, "relaxation_energy_eV": 0.63, "mean_phonon_energy_meV": 77, "huang_rhys_factor": 8.3, "classical_barrier_to_nonradiative_capture_eV": 2.12, "emission_peak_if_radiative_eV": 2.31, "emission_width_at_300_K_eV": 0.55}}, "ground_state": {"method": "r²SCAN", "program": "our DFT code", "energy_above_hull_meV_per_atom": 43, "magnetic_order": "none"}, "notes_on_the_results": {"notes": ["At a charge of 0, with two unpaired electrons and 85% of the atoms' spin on one Ni, it has 4 N at 2.02 to 2.05 Å, where Mg had 4 N at 2.06 Å. At a charge of −1, with one unpaired electron and 92% of the atoms' spin on one Ni, it has 4 N at 2.08 Å, where Mg had 4 N at 2.06 Å. At a charge of +1, with three unpaired electrons and 68% of the atoms' spin on one Ni, it has 4 N at 1.98 Å, where Mg had 4 N at 2.06 Å. At a charge of +2, with two unpaired electrons and 70% of the atoms' spin on one Ni, it has 4 N at 1.93 Å, where Mg had 4 N at 2.06 Å.", "These energies put the crystal 43 meV per atom above its competing phases of other formulas, so it is taken as level with them, which narrows the chemical potentials' range or fixes them.", "At a charge of +1 the defect can capture an electron from the conduction-band bottom, which frees 2.95 eV. The atoms then move, by 1.0 amu^½ Å in mass-weighted distance, and give 0.63 eV to phonons, so the emission peaks at 2.31 eV. Of that relaxation, 0.22 eV is the correction for the cell's size, mostly for the ions' polarisation beyond it. The motion and its forces are only those within the cell. By the forces that set off that motion, the phonons' mean energy is 77 meV, and so the Huang–Rhys factor is 8.3. That makes the band 0.52 eV wide at half its height in the cold, and 0.55 eV at 300 K. The two states' parabolas cross 2.1 eV up, which is the classical barrier to capture without light. Any error in HSE06's gap passes into these energies. Stiff modes rule the phonons' mean energy, so the Huang–Rhys factor is a lower bound. This isn't the light of a transition within Ni's own d or f shells, which wasn't calculated. In our tests in GaN, this method's emission peaks were 0.15 to 0.9 eV too low.", "Where Ni has a partly filled d or f shell, its levels are less sure, since r²SCAN misplaces such a shell. That near the valence-band top, and at so high a charge, (+2/+1) may not lie in the gap at all, given the error of the correction for the cell's size.", "N₂ is taken as no richer than at 1000 K and 1 bar, and all else is at 0 K. With the Fermi level less than 0.34 eV above the valence-band top its energy is below zero, so it would form until it had pushed the Fermi level back.", "The level (+2/+1) lies inside r²SCAN's own valence band, and would leave the gap if it moved with that edge to HSE06's. By this method, the last hole at a charge of +2 is bound hardly more deeply, if at all, than one that traps itself in the perfect crystal, which gains 0.37 eV with its self-interaction avoided. So it may belong or pass to the host, and that charge may not be stable. An electron that might trap itself beside it wasn't sought. Only the nearest neighbours are listed, so longer bonds may be left out. HSE06 often makes so wide a gap too narrow, by a few tenths of an eV or, in the widest, by over 2 eV, so levels may lie further from one edge or both than is given, and one just inside the true gap may be missed. The edges' error also passes into the formation energies of charged states, and of those with a shallow or localised carrier."]}, "run_times": {"this_property": ["Our DFT code, r²SCAN single point (8 atoms, 5×5×5 k-mesh): 6 s on 4 vCPUs (AMD EPYC).", "Our DFT code, HSE06 single point with band energies (8 atoms, 75 k-points, bands at 4 k-points): 20 s on 16 vCPUs (AMD EPYC).", "Our DFT code, r²SCAN single point with band energies (8 atoms, 245 k-points, bands at 4 k-points): 7 s on 4 vCPUs (AMD EPYC).", "Our DFT code, r²SCAN DFPT Γ-point phonons, permittivity and Born charges with their ground state (8 atoms, 5×5×5 k-mesh, further k-points of its own for the field's response): 16 s on 4 vCPUs (Intel Xeon 6975P-C).", "pydefect, finite-size charge corrections, 22 runs: 2 to 3 s each on 4 vCPUs (AMD EPYC), summing to 55 s.", "Its runs, timed or not, include those on the perfect crystal, and any on an element, but not those behind its hull of competing phases."]}}